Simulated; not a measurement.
{"material": "amorphous SiO₂/largely crystalline HfO₂ with an oxide layer of 75% Ta and 25% Cs", "family": "dipole layers between amorphous silica and largely crystalline hafnia", "design": {"dopant": "Ta", "codopant": "Cs", "share": 25}, "added_cations_1e14_per_cm2": {"Cs": 1.81, "Ta": 5.44}, "method": "Learned potentials made this structure. NEP89 quenched the two films, and PET-MAD relaxed them, and then, with every mass set to 25 u, melted the middle of the stack at 5000 K, held it at 3200 K for 4.5 ps, cooled it to 1400 K in 9 ps and then to 100 K, and relaxed it. r²SCAN at 500 eV (PAW, Γ point, dipole correction) then relaxed it for up to 12 steps, towards 0.12 eV/Å. Atoms tagged 0 stayed where the potentials put them, and those tagged 2 moved as one body. The undoped stacks' and crystalline oxides' values were calculated beforehand in the DFT code, with the same PAW files. A threshold shift is the vacuum step of a blank, which is the same stack with a layer of HfO₂, less this stack's.", "check_against_measurements": "This method missed its check: for six elements, differences between mean shifts were 0.32 V off, where 0.25 was allowed and predicting no change gives 0.44. That supports a large change's direction, and not its size. The other quantities are unchecked. No measured shift was compared for Cs.", "limits": "There is no silicon channel, gate metal or fixed charge, and the layer was put at the interface by hand. The potentials have no explicit long-range electrostatics. PET-MAD's energies favour large dipoles more than r²SCAN's do, so it probably exaggerates differences between layers. The slab's free faces can set its gap. The melt's height is fixed by an assumed volume for each oxide, which the added thickness mostly repeats.", "note": "This is one small glass. Its step scatters from glass to glass by 0.6 to 1.2 V, depending on the layer, so only the mean of many is a prediction. A state's shares are as the DFT code divides it among the atoms, and another division would give other shares.", "zero_of_the_shifts": "The blank only adds HfO₂ to HfO₂, which should shift nothing, yet its vacuum step lies 0.26 ± 0.05 V from that of the stack with no layer, for an unknown cause. So the zero of these shifts is unsure by about that much, and those from the blank were mostly more negative than the measured ones.", "threshold_shift_of_all_cells_V": {"mean": -0.837, "standard_error": 0.093, "cells": 128, "mean_from_the_stack_with_no_layer": -0.572}, "r2SCAN": {"vacuum_step_hafnia_less_silica_eV": -1.019, "slab_gap_eV": 3.695, "highest_filled_state_shares": {"O": 0.93, "Si": 0.0, "Hf": 0.06, "Ta": 0.0, "Cs": 0.0}, "lowest_empty_state_shares": {"O": 0.35, "Si": 0.0, "Hf": 0.08, "Ta": 0.57, "Cs": 0.0}, "threshold_shift_V": -0.98, "largest_force_left_eV_per_angstrom": 0.437, "dopants": {"Cs": {"effective_coordination_number": 5.84, "oxygen_bond_angstrom": 3.128, "share_of_its_oxygens_on_Si": 0.17, "share_of_its_oxygens_on_Hf": 0.42}, "Ta": {"effective_coordination_number": 5.33, "oxygen_bond_angstrom": 1.953, "share_of_its_oxygens_on_Si": 0.07, "share_of_its_oxygens_on_Hf": 0.7}}, "Si_O_Si_bridges": 47, "oxygens_on_one_Si": 2, "O_O_bonds": 0}, "HSE06_on_that_structure": {"vacuum_step_hafnia_less_silica_eV": -1.078, "slab_gap_eV": 4.78}, "structure_from_the_learned_potentials": {"cell_angstrom": [10.5, 10.5, 30.0], "elements": "O O O O Si O O Si O O O Si O O Si O O Si O O O O O O O O O O Si O Si O Si O O Si O Si O O O O Si O Si O O Si O O Si Si Si O O Si O O O O O Si Si O Si Si O Si Si Si O O O O O O O O O O O Hf Hf O Hf Hf O O O O O O O O O O O O O Hf O Hf O Hf O O O Hf O O O O Hf O O O O O Hf O Hf O Hf Hf Hf Hf Hf Hf Hf Hf O O O Hf Hf O O Hf O O O Hf O Hf O O Ta O Cs O O Cs O O O O Ta Ta O Ta O O Ta O O O O Ta", "tags": "101111010100111100110011010010011000100010010101010101110000000101001001112111112221212111222121222222121211122211112212112111112122122222221112111111111111111111111111", "positions_angstrom": [[1.324, 1.969, 9.909], [8.316, 8.392, 5.458], [5.355, 3.085, 10.567], [1.265, 0.454, 12.078], [1.476, 1.978, 11.526], [8.739, 4.663, 12.233], [6.318, 6.711, 5.28], [4.466, 2.015, 11.386], [1.421, 1.264, 5.534], [6.591, 0.561, 10.149], [6.534, 1.057, 5.959], [5.37, 5.598, 5.971], [4.878, 9.012, 10.262], [4.344, 5.155, 9.62], [8.556, 8.813, 11.524], [0.235, 2.881, 12.074], [9.181, 1.003, 5.6], [1.27, 0.757, 8.831], [7.762, 10.049, 12.254], [8.167, 2.096, 11.78], [0.269, 9.429, 5.734], [5.67, 9.144, 5.766], [8.087, 7.369, 12.13], [3.222, 7.373, 9.229], [2.613, 5.385, 7.575], [6.671, 5.477, 10.855], [7.86, 4.992, 8.136], [8.038, 2.604, 7.316], [5.252, 4.69, 10.866], [3.978, 0.631, 5.734], [2.709, 4.539, 6.19], [9.126, 6.151, 10.103], [3.666, 7.999, 10.68], [3.137, 3.019, 6.488], [5.168, 0.045, 8.032], [8.206, 8.943, 8.359], [1.019, 9.896, 9.645], [0.126, 0.5, 6.117], [1.202, 4.577, 5.598], [2.591, 0.856, 7.904], [2.993, 2.415, 12.02], [9.595, 8.329, 7.78], [6.825, 8.054, 6.041], [4.222, 7.028, 11.817], [2.78, 1.459, 6.403], [4.017, 0.886, 10.306], [8.992, 4.563, 5.796], [8.124, 5.928, 11.381], [10.44, 6.802, 5.806], [5.617, 1.327, 12.414], [10.389, 5.257, 6.279], [1.058, 9.572, 11.227], [3.793, 6.082, 8.415], [10.165, 8.925, 11.722], [9.361, 3.6, 9.901], [7.059, 0.906, 11.66], [3.939, 5.173, 5.303], [8.042, 10.459, 7.793], [7.034, 8.044, 7.67], [0.086, 0.824, 7.73], [4.993, 6.322, 7.372], [9.786, 8.22, 6.165], [7.77, 4.099, 6.786], [8.192, 8.876, 9.952], [9.235, 4.966, 9.005], [5.167, 10.463, 9.621], [6.305, 4.276, 6.128], [5.329, 0.082, 6.409], [9.257, 3.288, 11.496], [7.97, 1.132, 6.681], [10.423, 5.112, 7.913], [2.366, 8.667, 11.421], [9.147, 7.423, 17.284], [9.994, 3.559, 21.125], [5.843, 7.14, 24.666], [1.844, 8.234, 18.694], [5.55, 6.302, 18.771], [2.484, 3.594, 17.149], [7.268, 0.144, 20.969], [0.081, 4.909, 18.924], [8.606, 1.888, 22.904], [1.886, 8.885, 24.292], [4.472, 0.136, 23.193], [2.432, 5.34, 14.204], [9.72, 3.638, 23.193], [6.46, 5.672, 20.522], [5.884, 5.383, 22.71], [0.386, 5.673, 16.303], [8.246, 10.064, 16.262], [2.073, 10.493, 20.456], [8.285, 7.134, 24.718], [3.033, 0.136, 24.717], [3.357, 5.386, 22.905], [2.333, 2.033, 19.02], [0.592, 7.138, 24.664], [4.733, 3.587, 20.522], [5.843, 3.636, 24.668], [0.636, 8.884, 22.707], [3.034, 3.636, 24.72], [1.885, 5.386, 24.292], [8.285, 0.135, 24.716], [7.138, 8.885, 24.294], [7.522, 5.369, 16.538], [1.886, 1.884, 24.292], [1.992, 3.585, 21.076], [0.634, 5.386, 22.706], [4.714, 0.276, 21.032], [6.138, 8.894, 20.644], [7.354, 7.355, 20.842], [3.356, 1.887, 22.904], [8.608, 8.885, 22.903], [8.605, 5.387, 22.902], [8.794, 3.544, 19.547], [10.038, 0.114, 21.109], [0.694, 0.972, 16.556], [7.248, 3.703, 20.872], [8.284, 3.637, 24.72], [5.884, 1.878, 22.71], [1.035, 9.599, 17.312], [0.633, 1.877, 22.708], [2.137, 6.675, 15.789], [7.32, 9.333, 18.864], [7.136, 1.884, 24.294], [8.728, 0.253, 19.582], [0.774, 2.644, 17.488], [6.089, 1.972, 20.562], [0.758, 8.635, 20.509], [3.57, 7.136, 19.241], [4.471, 3.637, 23.196], [1.061, 1.897, 20.728], [3.034, 7.135, 24.718], [5.884, 8.884, 22.71], [10.15, 7.077, 21.014], [9.722, 0.137, 23.191], [7.137, 5.386, 24.294], [3.356, 8.886, 22.903], [0.593, 3.638, 24.662], [4.472, 7.138, 23.194], [5.844, 0.137, 24.666], [0.593, 0.136, 24.664], [4.82, 1.657, 18.847], [1.123, 5.34, 20.662], [3.483, 7.629, 14.46], [9.722, 7.136, 23.191], [4.563, 9.018, 19.211], [1.191, 8.411, 15.809], [3.994, 6.063, 13.553], [6.215, 7.765, 16.47], [7.265, 2.352, 15.504], [3.636, 6.615, 17.108], [10.227, 1.881, 19.153], [3.27, 0.02, 14.502], [2.909, 5.179, 19.299], [10.128, 9.468, 18.812], [2.176, 7.109, 20.819], [5.097, 4.084, 17.513], [9.374, 5.494, 17.382], [3.706, 3.552, 18.685], [9.392, 3.5, 17.233], [3.589, 0.217, 19.261], [5.199, 5.564, 14.964], [2.919, 10.329, 17.554], [5.699, 5.853, 16.795], [7.614, 1.901, 19.094], [4.8, 7.116, 21.027], [8.071, 5.328, 19.056], [4.678, 4.631, 12.366], [7.721, 8.627, 17.161]]}, "structure_after_r2SCAN": {"cell_angstrom": [10.5, 10.5, 30.0], "elements": "O O O O Si O O Si O O O Si O O Si O O Si O O O O O O O O O O Si O Si O Si O O Si O Si O O O O Si O Si O O Si O O Si Si Si O O Si O O O O O Si Si O Si Si O Si Si Si O O O O O O O O O O O Hf Hf O Hf Hf O O O O O O O O O O O O O Hf O Hf O Hf O O O Hf O O O O Hf O O O O O Hf O Hf O Hf Hf Hf Hf Hf Hf Hf Hf O O O Hf Hf O O Hf O O O Hf O Hf O O Ta O Cs O O Cs O O O O Ta Ta O Ta O O Ta O O O O Ta", "tags": "101111010100111100110011010010011000100010010101010101110000000101001001112111112221212111222121222222121211122211112212112111112122122222221112111111111111111111111111", "positions_angstrom": [[1.331, 1.975, 9.904], [8.316, 8.392, 5.458], [5.37, 3.228, 10.679], [1.32, 0.467, 12.057], [1.505, 1.99, 11.524], [8.751, 4.682, 12.229], [6.318, 6.711, 5.28], [4.489, 2.091, 11.385], [1.421, 1.264, 5.534], [6.626, 0.621, 10.124], [6.534, 1.057, 5.959], [5.37, 5.598, 5.971], [4.862, 9.108, 10.273], [4.306, 5.178, 9.649], [8.569, 8.837, 11.524], [0.268, 2.912, 12.065], [9.181, 1.003, 5.6], [1.27, 0.757, 8.831], [7.753, 10.066, 12.233], [8.209, 2.114, 11.765], [0.269, 9.429, 5.734], [5.67, 9.144, 5.766], [8.128, 7.394, 12.149], [3.262, 7.43, 9.15], [2.613, 5.385, 7.575], [6.647, 5.561, 10.918], [7.86, 4.992, 8.136], [8.038, 2.604, 7.316], [5.194, 4.833, 10.962], [3.978, 0.631, 5.734], [2.709, 4.539, 6.19], [9.113, 6.157, 10.094], [3.671, 8.05, 10.608], [3.137, 3.019, 6.488], [5.168, 0.045, 8.032], [8.206, 8.943, 8.359], [1.009, 9.905, 9.643], [0.126, 0.5, 6.117], [1.202, 4.577, 5.598], [2.591, 0.856, 7.904], [3.01, 2.465, 12.01], [9.595, 8.329, 7.78], [6.825, 8.054, 6.041], [4.28, 7.032, 11.672], [2.78, 1.459, 6.403], [4.064, 1.013, 10.254], [8.992, 4.563, 5.796], [8.13, 5.962, 11.387], [10.44, 6.802, 5.806], [5.653, 1.373, 12.378], [10.389, 5.257, 6.279], [1.076, 9.587, 11.231], [3.793, 6.082, 8.415], [10.172, 8.965, 11.725], [9.38, 3.609, 9.899], [7.091, 0.941, 11.645], [3.939, 5.173, 5.303], [8.042, 10.459, 7.793], [7.034, 8.044, 7.67], [0.086, 0.824, 7.73], [4.993, 6.322, 7.372], [9.786, 8.22, 6.165], [7.77, 4.099, 6.786], [8.194, 8.878, 9.952], [9.235, 4.966, 9.005], [5.189, 10.537, 9.619], [6.305, 4.276, 6.128], [5.329, 0.082, 6.409], [9.287, 3.308, 11.493], [7.97, 1.132, 6.681], [10.423, 5.112, 7.913], [2.352, 8.634, 11.358], [9.147, 8.659, 16.889], [10.197, 4.829, 20.856], [6.02, 8.389, 24.414], [2.052, 9.565, 18.534], [5.691, 7.592, 18.593], [2.389, 5.023, 17.185], [7.434, 1.366, 20.71], [0.116, 6.355, 18.674], [8.782, 3.138, 22.652], [2.062, 10.135, 24.041], [4.649, 1.386, 22.941], [2.485, 5.681, 14.369], [9.896, 4.888, 22.941], [6.607, 6.913, 20.326], [6.061, 6.632, 22.458], [0.264, 6.728, 15.906], [7.911, 11.187, 15.772], [2.23, 11.722, 20.292], [8.462, 8.384, 24.467], [3.21, 1.385, 24.465], [3.533, 6.636, 22.653], [2.347, 3.088, 18.671], [0.769, 8.388, 24.413], [4.834, 4.814, 20.506], [6.02, 4.885, 24.416], [0.812, 10.134, 22.456], [3.21, 4.885, 24.468], [2.062, 6.635, 24.04], [8.461, 1.385, 24.465], [7.314, 10.134, 24.042], [7.516, 6.502, 16.391], [2.062, 3.133, 24.041], [2.175, 4.752, 20.466], [0.81, 6.636, 22.454], [4.878, 1.472, 20.786], [6.303, 10.134, 20.388], [7.505, 8.594, 20.631], [3.533, 3.137, 22.652], [8.784, 10.135, 22.652], [8.782, 6.636, 22.651], [8.896, 4.786, 19.328], [10.173, 1.356, 20.832], [0.762, 2.1, 16.319], [7.386, 4.918, 20.663], [8.461, 4.887, 24.468], [6.06, 3.127, 22.459], [1.246, 10.72, 17.017], [0.81, 3.127, 22.457], [2.177, 7.431, 15.638], [7.455, 10.551, 18.554], [7.313, 3.134, 24.043], [8.839, 1.468, 19.282], [0.801, 3.798, 17.202], [6.205, 3.207, 20.342], [0.888, 9.914, 20.276], [3.716, 8.418, 19.064], [4.647, 4.887, 22.945], [1.134, 3.049, 20.443], [3.21, 8.385, 24.466], [6.061, 10.133, 22.458], [10.292, 8.332, 20.758], [9.899, 1.386, 22.939], [7.313, 6.635, 24.043], [3.533, 10.136, 22.651], [0.77, 4.887, 24.41], [4.648, 8.387, 22.942], [6.02, 1.387, 24.414], [0.769, 1.386, 24.413], [4.821, 2.939, 18.727], [1.21, 6.664, 20.383], [3.321, 8.024, 14.076], [9.899, 8.386, 22.939], [4.748, 10.267, 18.935], [1.476, 9.308, 15.718], [3.973, 6.316, 13.537], [6.151, 8.84, 16.222], [7.214, 3.582, 15.291], [3.729, 7.737, 16.901], [10.296, 3.11, 18.901], [4.245, 0.109, 14.692], [3.009, 6.548, 19.191], [10.299, 10.719, 18.511], [2.295, 8.419, 20.636], [5.032, 5.31, 17.607], [9.359, 6.732, 17.133], [3.556, 4.741, 18.771], [9.426, 4.701, 17.111], [3.692, 1.406, 19.021], [5.266, 6.253, 14.9], [3.108, 11.522, 17.267], [5.657, 6.908, 16.717], [7.708, 3.13, 18.863], [4.947, 8.392, 20.803], [8.127, 6.56, 18.861], [4.623, 4.756, 12.483], [7.642, 9.789, 16.818]]}, "run_times": ["melt and quench of 2 cells with the learned potential PET-MAD, 64 runs (168 atoms): 2,110 to 6,771 s each on 4 vCPUs (AMD EPYC, Intel Xeon).", "r²SCAN relaxation, 128 runs (168 atoms): 144 to 1,174 s each on 16 vCPUs (AMD EPYC, Intel Xeon).", "HSE06 single point, 4 runs (168 atoms): 467 to 1,101 s each on 16 vCPUs (AMD EPYC)."]}